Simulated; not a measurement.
{"formula": "BaAgSb", "space_group": "P6_3/mmc", "property": "band gap", "method": {"name": "HSE06, without phonons or spin–orbit coupling, but for the values that name the coupling", "program": "dft", "known_error": "In our tests on 80 compounds of Cu or Ag, HSE06 missed the measured gap by 0.35 eV on average, and was usually too narrow."}, "notes": ["The change that spin–orbit coupling makes to the gap is from HSE06 made self-consistent with it."], "structure": {"cell": {"a": 4.842, "c": 9.206}, "sites": [["Ba", "2a", 0, 0, 0], ["Ag", "2c", "1/3", "2/3", 0.25], ["Sb", "2d", "1/3", "2/3", 0.75]], "relaxed_in": "r²SCAN+rVV10", "starting_structure": "a calculated one from the Materials Project"}, "values": {"band_gap_eV": 0.5, "gap_type": "indirect", "valence_top_at": "Γ", "conduction_bottom_at": "M", "least_direct_gap_eV": 1.09, "least_direct_gap_at": "Γ", "band_gap_with_spin_orbit_eV": 0.32, "least_direct_gap_with_spin_orbit_eV": 0.91}, "ground_state": {"method": "r²SCAN+rVV10", "program": "dft", "energy_above_hull_meV_per_atom": 0, "band_gap_eV": 0.26, "band_gap_with_spin_orbit_eV": 0.1, "magnetic_order": "none"}, "run_times": {"this_property": ["HSE06 single point, 2 runs (6 atoms): 12 s (32 k-points) and 14 s (108 k-points) on 16 vCPUs (AMD EPYC).", "HSE06+SOC single point (6 atoms, 32 k-points): 65 s on 16 vCPUs (AMD EPYC).", "Together these used 24 vCPU-minutes."]}}